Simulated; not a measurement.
{"formula": "C10H8N6O4Tl2", "space_group": "P2_1/c", "property": "Bader charges", "method": {"name": "r²SCAN+rVV10, with Bader's analysis of the density", "program": "our DFT code", "known_error": "In our tests on over 100 crystals, our DFT code's and VASP's mean charges of an element differed by 0.01 e in the median, and by about 0.3 e at most, in perchlorates, where our DFT code's match a calculation with all the electrons."}, "notes": ["Sites are numbered by element in the order of the structure's list, and are given only where an element's atoms differ by 0.05 e or more.", "A Bader charge is not an oxidation state: in a salt it's usually smaller, and in an alloy it also counts how the atoms share the space.", "Our own script averages the atoms' charges, and gives any maximum of the density on a bond between two like atoms of a non-metal or metalloid to those atoms.", "The values leave out spin–orbit coupling.", "The remaining notes are on the crystal's structure and ground state.", "The gap in r²SCAN+rVV10 is typically 20 to 30% too narrow, by our tests."], "structure": {"cell": {"a": 4.263, "b": 13.618, "c": 11.711, "beta": 102.07}, "sites": [["Tl", "4e", 0.2305, 0.1406, 0.4631], ["C", "4e", 0.0629, 0.7108, 0.7811], ["C", "4e", 0.2259, 0.6283, 0.7459], ["C", "4e", 0.3385, 0.6446, 0.6362], ["C", "4e", 0.4272, 0.0984, 0.0275], ["C", "4e", 0.4294, 0.5252, 0.378], ["O", "4e", 0.136, 0.5468, 0.901], ["O", "4e", 0.2854, 0.7282, 0.5924], ["N", "4e", 0.0795, 0.2245, 0.19], ["N", "4e", 0.2519, 0.5464, 0.8074], ["N", "4e", 0.4837, 0.5749, 0.5833], ["H", "4e", 0.1657, 0.098, 0.0149], ["H", "4e", 0.1673, 0.5314, 0.3594], ["H", "4e", 0.4869, 0.0414, 0.2014], ["H", "4e", 0.4857, 0.6712, 0.4451]], "relaxed_in": "r²SCAN+rVV10", "starting_structure": "a measured one from the Crystallography Open Database"}, "values": {"mean_charges_e": {"Tl": 0.85, "C": 0.76, "O": -0.96, "N": -1.01, "H": 0.07}, "charges_of_unlike_sites_e": {"C1": 0.95, "C2": 0.66, "C3": 1.49, "C4": 0.35, "C5": 0.33, "O1": -0.67, "O2": -1.24, "N1": -1.29, "N2": -0.44, "N3": -1.28, "H1": 0.04, "H2": 0.04, "H3": 0.12, "H4": 0.09}, "mean_basin_volumes_Å3": {"Tl": 30.5, "C": 7.5, "O": 15.3, "N": 14.9, "H": 5.4}}, "ground_state": {"method": "r²SCAN+rVV10", "program": "our DFT code", "energy_above_hull_meV_per_atom": 363, "magnetic_order": "none"}, "run_times": {"this_property": ["Our DFT code, r²SCAN+rVV10 single point with Bader charges (60 atoms, 56 k-points): 35 s on 16 vCPUs (AMD EPYC)."]}}